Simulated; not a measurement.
{"property": "segregation of a dopant, solute or vacancy to a planar fault", "host": "Hf", "host_structure": "hcp", "fault": "I2 stacking fault on (0 0 0 1)", "guest": "Ni on a site of Hf", "series": ["Guests on sites of Hf at the I2 stacking fault on (0 0 0 1) in hcp Hf"], "definition": "A segregation energy is that of the cell with the guest at a site, less that with it at the reference, 11.4 Å from the fault's middle. A negative one means that the fault binds the guest.", "method": "r²SCAN, with plane waves and PAW, in a fixed periodic cell of 120 sites, in which the faults lie 25 Å apart and the guest 11.1 Å from its images. The learned potential PET-MAD, which knows no charge, relaxed 12 starts, with the guest or its neighbours pushed off each site. r²SCAN relaxed every atom, from each ideal site, keeping each start's symmetry. The plane waves faded out smoothly about a cutoff of 480 eV, with Gaussian smearing of 0.2 eV, and energies are taken to zero width. It was relaxed on 3×3×1 k-points, and its energy is on 6×6×2. The DFT code's search for lower electronic states ran on each final structure, on the coarser mesh, and included magnetic ones. PBEsol and RPBE repeated the main sites as single points on r²SCAN's structures, at 360 and 360 eV. The structures were scaled by 0.989 for PBEsol and 1.012 for RPBE, which brings the pure host to that functional's own volume. There is no spin–orbit coupling, and no vibration or temperature. Neighbours are listed out to 3.81 Å, or to 1.22 times the nearest one's distance if that is more. As the guest left the centre of a far site, it was also pushed that way at each site where it had stayed at the centre, and the opposite way to its move at every site, and relaxed again.", "known_errors": "No segregation energy has been checked directly. The changes that they imply in an intrinsic fault's energy missed their check against four measured alloys of Cu and Ag, with 5 to 10% of solute: all fell, as measured, but the median error was 75% (8 mJ/m²), and the three of Cu fell too far. Wider or longer cells, or denser k-meshes, moved the energies of ten substitutional solutes in nonmagnetic elemental metals by 0.005 eV (5%) on average, and at most by 0.02. Larger cells weren't tried in compounds. A search with three times the starts and no symmetry changed one of 13 cases drawn at random, none of them an interstitial, by over 0.01 eV. That was Ni in TiN, by 0.06, which can leave its site in several directions. A metal's expansion is an estimate, corrected by the finer mesh's stress and a guessed stiffness, and can differ by 0.05 Å from its relaxed structure's.", "doubts": ["Some of these results are doubtful; see the notes after them."], "segregation_energy_on_the_site_nearest_the_fault's_middle_eV": {"r2SCAN": -0.106, "PBEsol": -0.074, "RPBE": -0.106}, "agreement": "The methods agree on the sign. They span 0.032, or 34% of their mean size.", "lowest_site_near_the_fault": {"height_ang": -3.83, "segregation_energy_eV": {"r2SCAN": -0.192, "PBEsol": -0.185, "RPBE": -0.153}}, "sites": [{"height_ang": -1.28, "segregation_energy_eV": {"r2SCAN": -0.106, "PBEsol": -0.074, "RPBE": -0.106}, "r2SCAN": {"without_the_guest": {"stacking": "cubic", "neighbours_ang": "3 Hf at 3.144, 3 Hf at 3.160, 6 Hf at 3.199"}, "neighbours_ang": "2 Hf at 2.755, 1 Hf at 2.772, 2 Hf at 3.202, 2 Hf at 3.217, 2 Hf at 3.228, 1 Hf at 3.453, 2 Hf at 3.467", "move_off_the_site_ang": 0.44, "segregation_on_the_coarser_mesh_eV": -0.055}}, {"height_ang": -3.83, "segregation_energy_eV": {"r2SCAN": -0.192, "PBEsol": -0.185, "RPBE": -0.153}, "r2SCAN": {"without_the_guest": {"stacking": "hexagonal", "neighbours_ang": "3 Hf at 3.137, 3 Hf at 3.144, 6 Hf at 3.199"}, "neighbours_ang": "2 Hf at 2.766, 1 Hf at 2.773, 2 Hf at 3.191, 2 Hf at 3.202, 2 Hf at 3.211, 2 Hf at 3.334, 1 Hf at 3.340", "move_off_the_site_ang": 0.34, "segregation_on_the_coarser_mesh_eV": -0.165}}, {"height_ang": -8.88, "segregation_energy_eV": {"r2SCAN": 0.048}, "r2SCAN": {"without_the_guest": {"stacking": "hexagonal", "neighbours_ang": "3 Hf at 3.123, 3 Hf at 3.130, 6 Hf at 3.199"}, "neighbours_ang": "3 Hf at 2.843, 2 Hf at 3.170, 4 Hf at 3.175, 3 Hf at 3.238", "move_off_the_site_ang": 0.22, "segregation_on_the_coarser_mesh_eV": 0.048}}, {"height_ang": -11.41, "role": "the reference", "stands_at_eV": 0.0, "r2SCAN": {"without_the_guest": {"stacking": "hexagonal", "neighbours_ang": "3 Hf at 3.125, 3 Hf at 3.130, 6 Hf at 3.199"}, "neighbours_ang": "2 Hf at 2.660, 2 Hf at 2.948, 2 Hf at 2.960, 2 Hf at 3.206, 1 Hf at 3.417, 1 Hf at 3.429, 2 Hf at 3.739", "move_off_the_site_ang": 0.62}}], "change_in_the_fault's_energy_for_each_percent_of_those_sites_mJ_per_m2": {"about": "It's an estimate for dilute guests spread at random, with no segregation. One part sums the energies on the 4 atomic planes of Hf nearest the fault, and is uncertain by about 3.5, from the reference alone. The other is from the fault's own stress, as each per cent changes the lattice by −0.152%, taken as alike along all axes.", "r2SCAN": -12.3, "its_parts": {"from_the_sites": -10.8, "from_the_lattice": -1.5}}, "relaxation_volume_at_the_reference_from_the_cell's_pressure_r2SCAN_ang3": -10.2, "clean_fault_r2SCAN": {"energy_mJ_per_m2": 346, "expansion_along_the_normal_ang": 0.1, "volume_for_each_site_ang3": 22.45}, "perfect_crystal_r2SCAN": {"space_group": "P6_3/mmc (194)", "unstrained_cell_to_which_the_indices_refer": {"a_ang": 3.198, "b_ang": 3.198, "c_ang": 5.047, "alpha": 90.0, "beta": 90.0, "gamma": 120.0}, "bulk_modulus_at_fixed_shape_and_sites_GPa": 110}, "structures_r2SCAN": {"about": "The atoms are those nearest the guest, in Å from it, with z along the fault's normal.", "cell_ang": [[9.596, -5.54, 0.0], [0.0, 11.08, 0.0], [-1.599, -0.923, 25.337]], "at_a_height_of_-1.28_ang": ["Ni 0.000 0.000 0.000", "Hf 0.014 -1.808 2.078", "Hf -1.559 0.916 2.078", "Hf 1.588 0.917 2.079", "Hf -1.575 -2.752 -0.446", "Hf -3.171 0.012 -0.446", "Hf 1.602 -2.754 -0.445", "Hf -1.584 2.765 -0.445", "Hf 1.608 2.763 -0.445", "Hf 3.197 0.011 -0.445", "Hf -1.553 -0.897 -2.950", "Hf 1.582 -0.897 -2.952", "Hf 0.014 1.819 -2.952", "Hf -3.219 -1.858 2.141", "Hf 3.246 -1.858 2.142", "Hf 0.014 3.740 2.142", "Hf 0.014 -3.704 -2.992", "Hf -3.200 1.864 -2.992", "Hf 3.229 1.864 -2.993", "Hf -1.581 -0.913 4.630", "Hf 1.606 -0.912 4.631", "Hf 0.013 1.846 4.631", "Hf -1.587 -4.576 2.108", "Hf -4.756 0.914 2.108", "Hf 1.616 -4.577 2.109", "Hf -3.156 3.688 2.109", "Hf 0.013 0.007 -5.436", "Hf 0.013 5.536 -0.430", "Hf 4.801 -2.757 -0.430", "Hf 4.820 2.783 -0.431"], "at_the_reference": ["Ni 0.000 0.000 0.000", "Hf 1.089 2.427 0.003", "Hf 2.647 -0.270 0.003", "Hf 1.020 -1.227 -2.478", "Hf -0.553 1.497 -2.478", "Hf 1.023 -1.227 2.492", "Hf -0.551 1.499 2.492", "Hf 0.985 -3.051 0.003", "Hf -2.150 2.378 0.003", "Hf -2.086 -1.205 -2.424", "Hf -2.088 -1.205 2.439", "Hf -2.096 -3.096 0.002", "Hf -3.729 -0.267 0.002", "Hf 2.683 1.549 -2.523", "Hf 2.684 1.550 2.535", "Hf -0.531 -4.020 -2.523", "Hf -3.747 1.550 -2.523", "Hf -0.531 -4.021 2.535", "Hf -3.747 1.551 2.535", "Hf 4.274 2.468 0.003", "Hf -0.558 -0.322 -4.960", "Hf -0.557 -0.322 4.964", "Hf 4.240 -1.221 -2.507", "Hf 1.063 4.283 -2.507", "Hf 4.241 -1.222 2.522", "Hf 1.062 4.284 2.522", "Hf -0.540 5.207 0.002", "Hf 4.240 -3.071 0.002", "Hf 2.638 -3.993 -2.499", "Hf -2.139 4.281 -2.499"]}, "notes_on_the_results": {"doubts": ["The two farthest sites differ by 0.048 eV, or 25% of the largest energy near the fault, so the reference is that uncertain.", "The lowest form found isn't the same at every site, so a lower one may have been missed at some.", "The guest lies 0.62 Å off its site at the reference, and not every direction was tried at each site. "]}, "run_times": ["r²SCAN relaxation of the perfect crystal, in the DFT code (2 atoms): 20 s on 8 vCPUs (AMD EPYC).", "r²SCAN relaxation of a fault, with single points of it and of the perfect crystal, in the DFT code (10 atoms): 717 s on 16 vCPUs (Intel Xeon).", "a search of a guest's sites and forms on the learned potential PET-MAD (120 atoms): 47 s on 16 vCPUs (AMD EPYC).", "r²SCAN runs of the wide cell without a guest, in the DFT code, 2 runs (120 atoms): 971 to 1,050 s each on 16 vCPUs (Intel Xeon).", "r²SCAN relaxation and single point of a guest at one site, in the DFT code, 8 runs (120 atoms): 107 to 129 s each on one H100.", "PBEsol search for the perfect crystal's volume, in the DFT code (2 atoms): 12 s on 8 vCPUs (Intel Xeon).", "PBEsol single points on r²SCAN's structures, in the DFT code, 3 runs (120 atoms): 1,868 to 3,169 s each on 16 vCPUs (AMD EPYC 9755, Intel Xeon 6975P-C).", "RPBE search for the perfect crystal's volume, in the DFT code (2 atoms): 15 s on 8 vCPUs (Intel Xeon).", "RPBE single points on r²SCAN's structures, in the DFT code, 3 runs (120 atoms): 1,728 to 3,272 s each on 16 vCPUs (Intel Xeon, Intel Xeon 6975P-C)."]}